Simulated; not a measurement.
{"formula": "CsEuW2O8", "space_group": "C2/c", "property": "refractive index and optical absorption", "method": {"name": "r²SCAN by independent particles, moved to HSE06's gap, without excitons, local fields, phonons or spin–orbit coupling", "program": "dft", "known_error": "We have no test on magnets, and in our tests on 54 other crystals with direct gaps over 1.2 eV, it missed the refractive index measured below the gap by 3% on average."}, "notes": ["Spin–orbit coupling, which is left out, splits a partly filled f shell, and may change the gap and this spectrum markedly.", "The onsets share the error of HSE06's gap. We have no test on trivalent europium, whose empty 4f level may set the gap, and in our tests on three chalcogenides of divalent europium, whose gaps start from 4f levels, HSE06 was 1 to 1.5 eV narrower than the measured gap.", "The remaining notes are on the crystal's structure and ground state.", "r²SCAN puts Eu's filled 4f levels too high, which narrows the gap of a compound of divalent Eu or closes it, and its volume can be 5% too small. It also binds trivalent Eu too weakly, by about 0.6 eV for each Eu atom beyond its usual error, in our test against measurement.", "Beside the open 4f shell of trivalent Ce, Eu or Yb, the gap in r²SCAN usually opens at the 4f levels, and was 4 to 8 times too narrow in our tests on five oxides.", "r²SCAN can choose the wrong magnetic order, or give one to a crystal that really has none."], "caution": "Some of these results are doubtful; see the notes after them.", "structure": {"cell": {"a": 10.793, "b": 10.719, "c": 7.663, "beta": 130.19}, "sites": [["Cs", "4e", 0, 0.196, 0.25], ["Eu", "4e", 0, 0.7721, 0.25], ["W", "8f", 0.1916, 0.4974, 0.7272], ["O", "8f", 0.024, 0.3946, 0.9717], ["O", "8f", 0.1355, 0.0773, 0.7029], ["O", "8f", 0.1847, 0.4338, 0.4313], ["O", "8f", 0.2292, 0.1558, 0.1367]], "relaxed_in": "r²SCAN", "starting_structure": "a calculated one from the Materials Project"}, "values": {"refractive_index_at_long_wavelengths": 2.04, "electronic_permittivity": 4.14, "refractive_index_at_589_nm": 2.1, "refractive_index_at_589_nm_by_polarisation": {"at 26° from c": 2.06, "at 14° from a": 2.11, "along b": 2.13}, "birefringence_at_long_wavelengths": 0.057, "birefringence_at_589_nm": 0.07, "abbe_number": 17, "onset_of_direct_absorption_at_1_per_μm_eV": 3.07, "onset_above_band_gap_eV": 0.09, "onset_of_direct_absorption_at_10_per_μm_eV": 3.16, "direct_absorption_at_589_nm_per_μm": 0, "efficiency_of_an_ideal_solar_cell_0.5_μm_thick_by_direct_absorption_percent": 4.0}, "ground_state": {"method": "r²SCAN", "program": "dft", "energy_above_hull_meV_per_atom": 0, "magnetic_order": "antiferromagnetic"}, "notes_on_the_results": {"notes": ["Every transition is moved up by 2.50 eV, which makes the least direct gap 2.99 eV, as in HSE06. That is also its band gap, to within 0.02 eV.", "The transition across r²SCAN's least direct gap is forbidden or nearly so: its Kane energy 2|p|²/m is under 0.01 eV. No transition at that point up to 3.0 eV higher has a mean Kane energy of 1 eV.", "Some polarisation reaches 1 per μm at 3.03 eV, and at 3.13 eV all of them do, a spread of 0.09 eV. The first polarisation lies at 29° from a and the last at 23° from c, 79° apart.", "Up to 10 eV, the mean ε₂, smoothed by 0.1 eV, has peaks of 1.5 at 3.3 eV and 7.6 at 7.8 eV.", "Sunlight (AM1.5G) offers 2.0 mA/cm² above the band gap of 2.98 eV, of which a film 500 nm thick on a mirror, with no reflection at its front, absorbs 1.6. With only the radiative loss of a perfect absorber with that gap, a film's efficiency would be 4.0%. That is as uncertain as the absorption near the edge.", "The shift exceeds the gap that it corrects, so the strength of the absorption near the edge is uncertain. Where that absorption is strong, the index is uncertain too, even at long wavelengths. In a magnet one shift for all transitions is crude, and those within an ion's own shell, which colour many such crystals, are missing. If p, d or f levels of W form a band edge, spin–orbit coupling mixes them, which can brighten a weak or forbidden transition, though not one that parity forbids, and can shrink the spread between polarisations. r²SCAN misplaces the f levels of Eu, so the transitions from or to them are unreliable.", "The remaining notes are on the crystal's structure and ground state.", "Learned potentials relaxed some other structures of this formula and put them higher, and DFT didn't calculate them, so one may still be lower.", "Its Eu has a moment of about 6 μB, which marks it as trivalent, or nearly so. The real trivalent ion has no moment in its ground state, since its orbital moment, which is left out here, cancels its spin. r²SCAN also puts its one empty majority-spin 4f level at or just above the Fermi level, which closes any real gap or makes it far too narrow."]}, "run_times": {"this_property": ["HSE06 single point with band energies (48 atoms, 16 k-points, bands at 4 k-points, spin-polarised): 5.9 min on 32 vCPUs (Intel Xeon).", "r²SCAN single point with independent-particle optics (48 atoms, 64 k-points, 436 bands, k·p interpolation between the k-points, spin-polarised): 7.7 min on 16 vCPUs (Intel Xeon).", "r²SCAN single point with independent-particle optics, with its SCF unconverged, 2 runs (48 atoms, 64 k-points, 1 k-point for the optics, 143 empty bands, spin-polarised): 5.3 to 16 min each on 16 vCPUs.", "r²SCAN single point with independent-particle optics (48 atoms, 64 k-points, 1 k-point for the optics, 143 empty bands, spin-polarised): 32 min on 32 vCPUs (Intel Xeon).", "Together these used 28 vCPU-hours."]}}